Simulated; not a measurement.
{"formula": "Ba4CrNb3O12", "space_group": "Im-3m", "property": "relaxed structure and formation energy", "method": {"name": "r²SCAN+U (U = 1 eV on Cr)", "program": "dft", "known_error": "On oxides and halides with a U in our tests, it missed measured formation enthalpies by 0.03 eV per atom and volumes by 1% on average. Its competing phases and elements may have used any of our builds. Put on one zero, their energies agreed within 0.13 meV per atom in nine of ten, but about one magnetic run in fifty ended in another state."}, "notes": ["A learned potential took the relaxation's first steps, and DFT finished it. No distortion of lower symmetry was looked for, except any that an order of spins or orbitals brings, so the crystal may be unstable against one.", "The hull is built from a list of measured and predicted phases of these elements, in the same method. Most of those were relaxed by a learned potential and then loosely by DFT, which in a few left the potential's cell as it was.", "The energies of the metals with a U, and of O₂, F₂ and Cl₂, each have a shift that is fitted to measured formation enthalpies.", "The states at the Fermi level are averaged over about 0.1 eV.", "A label such as O1 counts that element's sites, in the structure's order.", "The formation energy is relative to bcc Ba, Cr's fitted energy, bcc Nb and O₂'s fitted energy.", "Our list of phases has no other structure of this formula, so none was compared.", "r²SCAN+U can choose the wrong magnetic order, or give one to a crystal that really has none."], "caution": "Some of these results are doubtful; see the notes after them.", "structure": {"cell": {"a": 8.139}, "sites": [["Ba", "8c", 0.25, 0.25, 0.25], ["Cr", "2a", 0, 0, 0], ["Nb", "6b", 0, 0.5, 0.5], ["O", "12d", 0.25, 0, 0.5], ["O", "12e", 0.2513, 0, 0]], "relaxed_in": "r²SCAN+U (U = 1 eV on Cr)", "before_relaxation": {"source": "a calculated one from the Alexandria database", "space_group": "Im-3m", "cell": {"a": 8.253}, "sites": [["Ba", "8c", 0.25, 0.25, 0.25], ["Cr", "2a", 0, 0, 0], ["Nb", "6b", 0, 0.5, 0.5], ["O", "12d", 0.25, 0, 0.5], ["O", "12e", 0.2513, 0, 0]]}}, "values": {"formation_energy_eV_per_atom": -3.143, "energy_above_hull_meV_per_atom": 16, "band_gap_eV": 0.0, "states_at_fermi_level_per_eV_per_atom": 0.19, "unenhanced_sommerfeld_coefficient_mJ_per_K2_per_mol_of_atoms": 0.45, "density_g_per_cm3": 6.6, "volume_Å3_per_atom": 13.48, "magnetic_order": "ferrimagnetic", "kind_of_order_is_decided_in_this_method": true, "net_moment_μB_per_formula_unit": 1.0, "dimensions_of_bonding": 3, "is_polar": false, "nearest_neighbours_Å": {"Nb–O": 2.02, "Cr–O": 2.05, "Ba–O": 2.88}, "neighbours": {"Ba": "12 O at 2.88 Å [BaO₁₂ cuboctahedron]", "Cr": "6 O at 2.05 Å [CrO₆ octahedron]", "Nb": "6 O (2 at 2.02 and 4 at 2.03 Å) [NbO₆ octahedron]", "O1": "2 Nb at 2.03 Å (180° apart) and 4 Ba at 2.88 Å", "O2": "1 Nb at 2.02 Å, 1 Cr at 2.05 Å (Nb–O–Cr 180°) and 4 Ba at 2.88 Å"}, "shortest_distances_of_other_pairs_Å": {"Ba–Cr": 3.52, "Ba–Nb": 3.52}, "lowest_mixture_of_other_formulas": [{"formula": "Ba5Nb4O15", "space_group": "P-3m1", "share_of_atoms": 0.8, "formation_energy_eV_per_atom": -3.303, "structure_is_from": "the Materials Project"}, {"formula": "Ba2CrNbO6", "space_group": "P6_3/mmc", "share_of_atoms": 0.167, "formation_energy_eV_per_atom": -3.104, "structure_is_from": "the Materials Project"}, {"formula": "Cr", "share_of_atoms": 0.033}], "energy_above_that_mixture_meV_per_atom": 16}, "notes_on_the_results": {"notes": ["Through its 12 O, Ba shares faces with 6 Ba, 2 Cr and 6 Nb, and corners with 12 Ba. Through its 6 O, Cr shares faces with 8 Ba, and corners with 6 Nb. Through its 6 O, Nb shares faces with 8 Ba, and corners with 2 Cr and 4 Nb (Nb–O–Nb 180°).", "The lowest calculated mixture of competing phases rests on the fitted energy of Cr, with which that metal's compounds are usually off by 0.1 eV for each of its atoms, and seldom by over 0.3. Alloys and other metal-rich compounds of Cr are left out in r²SCAN+U, and one of them might lower the mixture.", "Occupations of the d shells' natural orbitals, out of 1 for each spin, with U = 1 eV on Cr: Cr, majority 0.98 × 3, 0.28 × 2 and minority 0.22 × 2, 0.13 × 3.", "The electrons with a U may settle in several states, and this is the lowest that a search found in this cell.", "Its Fermi level lies about 0.9 eV above a gap of about 1.7 eV, with 2 electrons between them for every 20 atoms.", "The crystal comes out as a metal with its U, which suits insulators: a U favours moments, and an order of charges or orbitals that would open a gap can be missed."]}, "run_times": {"relaxation_and_ground_state": ["The learned potential PET-OMat, first guess at the structure, which DFT may not use (20 atoms): 7 s on 4 vCPUs (Intel Xeon).", "r²SCAN+U single point, 11 runs: from 10 s (20 atoms, 4×4×4 k-mesh, light settings) to 23 s (40 atoms, 32 k-points, spin-polarised, light settings) on 4 vCPUs, summing to 3.0 min.", "r²SCAN+U single point, 5 runs (spin-polarised): from 8 s (20 atoms, 7×7×7 k-mesh) to 2.6 min (80 atoms, 96 k-points) on 16 vCPUs (AMD EPYC), summing to 4.3 min.", "r²SCAN+U search for the lowest filling of the orbitals, 2 runs (20 atoms, 2×2×2 k-mesh, spin-polarised, light settings): 10 to 11 s each on 4 vCPUs (AMD EPYC).", "r²SCAN+U relaxation, 2 runs (spin-polarised): 15 s (20 atoms, 6×6×6 k-mesh, 5 steps) and 5.6 min (80 atoms, 48 k-points, 7 steps) on 16 vCPUs (AMD EPYC).", "r²SCAN+U single point with band energies, 3 runs (20 atoms, 7×7×7 k-mesh, spin-polarised): from 13 s (bands at 19 k-points) to 17 s (bands at 50 k-points) on 16 vCPUs (AMD EPYC), summing to 43 s.", "Together these used 3.1 vCPU-hours."]}}